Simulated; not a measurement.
{"material": "amorphous SiO₂/largely crystalline HfO₂ with an oxide layer of Ge", "family": "dipole layers between amorphous silica and largely crystalline hafnia", "design": {"dopant": "Ge", "codopant": null, "share": 50}, "added_cations_1e14_per_cm2": {"Ge": 7.26}, "method": "Learned potentials made this structure. NEP89 quenched the two films, and PET-MAD relaxed them, and then, with every mass set to 25 u, melted the middle of the stack at 5000 K, held it at 3200 K for 4.5 ps, cooled it to 1400 K in 9 ps and then to 100 K, and relaxed it. r²SCAN at 500 eV (PAW, Γ point, dipole correction) then relaxed it for up to 12 steps, towards 0.12 eV/Å. Atoms tagged 0 stayed where the potentials put them, and those tagged 2 moved as one body. The undoped stacks' and crystalline oxides' values were calculated beforehand in the DFT code, with the same PAW files. A threshold shift is the vacuum step of a blank, which is the same stack with a layer of HfO₂, less this stack's.", "check_against_measurements": "This method missed its check: for six elements, differences between mean shifts were 0.32 V off, where 0.25 was allowed and predicting no change gives 0.44. That supports a large change's direction, and not its size. The other quantities are unchecked. No measured shift was compared for Ge.", "limits": "There is no silicon channel, gate metal or fixed charge, and the layer was put at the interface by hand. The potentials have no explicit long-range electrostatics. PET-MAD's energies favour large dipoles more than r²SCAN's do, so it probably exaggerates differences between layers. The slab's free faces can set its gap. The melt's height is fixed by an assumed volume for each oxide, which the added thickness mostly repeats.", "note": "This is one small glass. Its step scatters from glass to glass by 0.6 to 1.2 V, depending on the layer, so only the mean of many is a prediction. A state's shares are as the DFT code divides it among the atoms, and another division would give other shares.", "zero_of_the_shifts": "The blank only adds HfO₂ to HfO₂, which should shift nothing, yet its vacuum step lies 0.26 ± 0.05 V from that of the stack with no layer, for an unknown cause. So the zero of these shifts is unsure by about that much, and those from the blank were mostly more negative than the measured ones.", "threshold_shift_of_all_cells_V": {"mean": 0.011, "standard_error": 0.078, "cells": 122, "mean_from_the_stack_with_no_layer": 0.277}, "r2SCAN": {"vacuum_step_hafnia_less_silica_eV": -1.054, "slab_gap_eV": 2.551, "highest_filled_state_shares": {"Si": 0.01, "O": 0.95, "Hf": 0.0, "Ge": 0.04}, "lowest_empty_state_shares": {"Si": 0.05, "O": 0.6, "Hf": 0.11, "Ge": 0.25}, "threshold_shift_V": -0.73, "largest_force_left_eV_per_angstrom": 0.083, "dopants": {"Ge": {"effective_coordination_number": 3.93, "oxygen_bond_angstrom": 1.76, "share_of_its_oxygens_on_Si": 0.54, "share_of_its_oxygens_on_Hf": 0.23}}, "Si_O_Si_bridges": 39, "oxygens_on_one_Si": 18, "O_O_bonds": 0}, "structure_from_the_learned_potentials": {"cell_angstrom": [10.5, 10.5, 29.0], "elements": "Si Si Si O O Si O Si O O O O O Si O Si O Si O O O Si O O Si O O O O O Si Si Si O Si Si O Si O O O O Si O Si O O O O O Si Si O O O Si Si O O O Si O O Si O O O O O O O O O O Hf O Hf Hf Hf O O Hf O O O O O O Hf Hf O Hf Hf O O Hf Hf O O Hf Hf Hf O O O Hf O Hf O Hf Hf O O O O O Hf O O Hf O O O O O O O O O O Hf O O O O O Hf O O Hf O O O Hf O Ge O O Ge Ge Ge O O Ge Ge O O O O Ge O O O O O Ge O O", "tags": "011111111000010101011101111100100011001111100111110000000001000010010111211122221121122112212122121221212111221211121122111121211211222121222221111111111111111111111111", "positions_angstrom": [[6.223, 4.49, 6.474], [6.122, 4.72, 9.448], [7.919, 2.702, 10.734], [3.121, 2.76, 14.926], [0.972, 6.618, 13.299], [3.786, 6.349, 10.292], [1.003, 4.381, 9.756], [10.36, 6.743, 12.121], [9.909, 5.248, 11.711], [4.187, 0.811, 5.824], [7.568, 8.087, 5.925], [6.368, 3.982, 8.002], [7.666, 4.291, 5.726], [5.846, 9.983, 13.772], [9.73, 7.758, 7.406], [6.891, 7.377, 16.442], [4.166, 2.169, 8.018], [10.254, 10.442, 14.917], [9.373, 4.705, 7.661], [0.895, 0.909, 14.265], [2.784, 1.098, 12.376], [3.616, 0.011, 11.552], [4.89, 8.663, 6.279], [5.295, 3.611, 13.689], [8.3, 8.196, 13.885], [4.537, 5.146, 9.505], [9.044, 7.447, 12.694], [6.79, 9.118, 10.457], [3.679, 10.112, 8.117], [10.27, 10.38, 7.134], [7.293, 10.322, 9.432], [9.988, 9.17, 8.148], [6.169, 7.696, 6.734], [6.127, 0.39, 8.299], [6.34, 7.622, 9.934], [4.17, 4.011, 14.747], [9.416, 6.224, 5.377], [9.2, 7.764, 5.872], [9.243, 3.334, 9.876], [3.143, 5.749, 11.648], [4.893, 7.479, 10.639], [0.5, 7.673, 10.94], [1.692, 8.345, 10.042], [8.571, 9.499, 8.825], [10.389, 3.931, 8.673], [6.945, 6.072, 9.952], [7.757, 1.132, 10.291], [10.289, 4.038, 15.656], [2.626, 7.136, 9.472], [9.3, 9.499, 14.077], [9.216, 4.729, 6.03], [3.746, 9.859, 6.497], [6.428, 7.874, 8.358], [5.076, 3.48, 5.869], [2.205, 9.547, 5.956], [0.645, 10.102, 5.801], [0.906, 2.618, 6.131], [0.977, 9.071, 8.768], [0.717, 1.18, 5.329], [6.544, 3.501, 10.403], [3.995, 2.358, 6.398], [5.842, 6.102, 6.436], [2.51, 2.918, 6.005], [4.596, 0.791, 8.78], [4.357, 0.806, 10.348], [0.59, 2.769, 7.751], [10.373, 3.712, 5.454], [2.612, 9.356, 10.962], [10.183, 8.895, 5.106], [6.862, 8.771, 13.438], [7.988, 2.934, 12.356], [7.161, 5.684, 13.42], [9.762, 4.655, 22.072], [5.326, 6.998, 15.923], [8.046, 4.638, 18.692], [4.98, 9.574, 15.113], [1.013, 0.52, 22.365], [6.262, 8.428, 23.462], [2.758, 3.182, 23.464], [6.262, 9.902, 22.073], [1.532, 4.064, 17.45], [9.803, 2.028, 19.834], [6.261, 1.93, 21.88], [0.878, 0.524, 20.301], [3.263, 9.598, 19.228], [4.51, 1.885, 23.837], [1.012, 1.89, 23.837], [4.499, 1.187, 20.351], [6.29, 1.982, 19.789], [9.762, 3.184, 23.465], [2.763, 9.905, 22.079], [9.901, 7.111, 19.67], [6.259, 3.18, 23.464], [8.04, 3.17, 20.103], [1.012, 7.138, 23.838], [9.765, 8.433, 23.466], [4.835, 9.593, 17.914], [2.762, 1.932, 21.879], [7.169, 1.306, 17.152], [4.511, 0.518, 22.364], [4.509, 5.766, 22.358], [0.057, 2.359, 16.837], [6.265, 7.178, 21.875], [4.113, 5.617, 20.12], [8.008, 1.885, 23.836], [3.358, 2.504, 16.899], [0.941, 6.78, 15.984], [2.598, 1.229, 19.635], [8.013, 7.135, 23.831], [1.011, 5.771, 22.362], [8.055, 10.212, 18.35], [1.008, 4.332, 23.891], [8.308, 5.927, 20.148], [1.738, 1.494, 17.593], [3.059, 8.556, 16.524], [4.51, 4.326, 23.886], [2.312, 4.512, 19.443], [1.188, 6.081, 20.234], [9.768, 1.934, 21.881], [2.762, 8.43, 23.464], [9.788, 5.879, 17.978], [1.124, 3.009, 19.949], [9.304, 1.156, 15.542], [8.087, 0.729, 20.187], [8.01, 4.328, 23.887], [8.941, 8.62, 19.024], [9.764, 9.905, 22.078], [9.518, 3.339, 18.158], [6.096, 3.956, 18.755], [6.261, 4.652, 22.072], [2.996, 7.521, 19.61], [9.714, 0.868, 18.134], [4.513, 7.133, 23.831], [2.76, 7.182, 21.878], [9.772, 7.184, 21.878], [1.15, 8.056, 18.571], [8.01, 5.767, 22.36], [4.831, 10.09, 12.537], [2.758, 4.654, 22.076], [8.011, 0.516, 22.364], [4.514, 9.575, 23.889], [8.01, 9.577, 23.89], [1.014, 9.58, 23.894], [4.94, 5.559, 18.066], [2.902, 6.041, 18.096], [1.4, 1.944, 12.905], [4.806, 7.608, 18.638], [4.318, 0.888, 17.248], [7.063, 4.029, 13.504], [0.408, 5.273, 16.703], [4.115, 8.057, 15.176], [4.583, 4.21, 16.388], [0.434, 9.581, 16.119], [0.367, 3.832, 11.36], [1.322, 8.254, 16.843], [3.598, 3.077, 18.869], [0.131, 2.062, 11.651], [8.087, 7.476, 15.351], [6.802, 8.846, 17.151], [7.496, 1.653, 15.504], [6.679, 0.793, 14.222], [7.561, 3.317, 15.103], [3.331, 5.382, 14.513], [3.381, 7.84, 13.644], [6.967, 6.11, 17.486], [2.655, 6.274, 13.209], [1.587, 3.716, 12.737], [6.157, 10.482, 19.046]]}, "structure_after_r2SCAN": {"cell_angstrom": [10.5, 10.5, 29.0], "elements": "Si Si Si O O Si O Si O O O O O Si O Si O Si O O O Si O O Si O O O O O Si Si Si O Si Si O Si O O O O Si O Si O O O O O Si Si O O O Si Si O O O Si O O Si O O O O O O O O O O Hf O Hf Hf Hf O O Hf O O O O O O Hf Hf O Hf Hf O O Hf Hf O O Hf Hf Hf O O O Hf O Hf O Hf Hf O O O O O Hf O O Hf O O O O O O O O O O Hf O O O O O Hf O O Hf O O O Hf O Ge O O Ge Ge Ge O O Ge Ge O O O O Ge O O O O O Ge O O", "tags": "011111111000010101011101111100100011001111100111110000000001000010010111211122221121122112212122121221212111221211121122111121211211222121222221111111111111111111111111", "positions_angstrom": [[6.223, 4.49, 6.474], [6.14, 4.719, 9.447], [7.939, 2.696, 10.708], [3.174, 2.718, 14.843], [0.97, 6.586, 13.26], [3.799, 6.343, 10.264], [1.014, 4.386, 9.741], [10.377, 6.701, 12.066], [9.919, 5.204, 11.682], [4.187, 0.811, 5.824], [7.568, 8.087, 5.925], [6.368, 3.982, 8.002], [7.666, 4.291, 5.726], [5.884, 9.93, 13.708], [9.73, 7.758, 7.406], [6.941, 7.316, 16.358], [4.166, 2.169, 8.018], [10.288, 10.372, 14.82], [9.373, 4.705, 7.661], [0.946, 0.807, 14.161], [2.848, 1.098, 12.345], [3.637, -0.021, 11.53], [4.89, 8.663, 6.279], [5.342, 3.594, 13.613], [8.313, 8.115, 13.809], [4.556, 5.14, 9.489], [9.057, 7.431, 12.58], [6.796, 9.113, 10.453], [3.679, 10.112, 8.117], [10.27, 10.38, 7.134], [7.291, 10.321, 9.426], [9.988, 9.17, 8.148], [6.169, 7.696, 6.734], [6.127, 0.39, 8.299], [6.351, 7.616, 9.934], [4.212, 3.977, 14.67], [9.416, 6.224, 5.377], [9.2, 7.764, 5.872], [9.251, 3.313, 9.839], [3.114, 5.739, 11.594], [4.911, 7.456, 10.648], [0.544, 7.609, 10.89], [1.716, 8.33, 10.012], [8.571, 9.499, 8.825], [10.389, 3.931, 8.673], [6.967, 6.07, 9.94], [7.764, 1.129, 10.276], [10.34, 3.986, 15.554], [2.674, 7.152, 9.419], [9.307, 9.427, 14.019], [9.216, 4.729, 6.03], [3.746, 9.859, 6.497], [6.428, 7.874, 8.358], [5.076, 3.48, 5.869], [2.205, 9.547, 5.956], [0.645, 10.102, 5.801], [0.906, 2.618, 6.131], [0.977, 9.071, 8.768], [0.717, 1.18, 5.329], [6.56, 3.501, 10.4], [3.995, 2.358, 6.398], [5.842, 6.102, 6.436], [2.51, 2.918, 6.005], [4.596, 0.791, 8.78], [4.388, 0.787, 10.345], [0.59, 2.769, 7.751], [10.373, 3.712, 5.454], [2.613, 9.342, 10.946], [10.183, 8.895, 5.106], [6.873, 8.696, 13.389], [8.046, 2.929, 12.32], [7.195, 5.676, 13.365], [9.824, 4.602, 21.971], [5.375, 6.961, 15.832], [8.099, 4.577, 18.598], [5.029, 9.537, 15.061], [1.075, 0.467, 22.264], [6.324, 8.376, 23.361], [2.82, 3.129, 23.363], [6.324, 9.849, 21.972], [1.576, 4.024, 17.365], [9.862, 1.974, 19.734], [6.323, 1.877, 21.778], [0.937, 0.472, 20.197], [3.326, 9.556, 19.115], [4.572, 1.832, 23.736], [1.074, 1.837, 23.736], [4.554, 1.136, 20.25], [6.339, 1.927, 19.692], [9.824, 3.131, 23.363], [2.825, 9.852, 21.978], [9.953, 7.052, 19.575], [6.321, 3.128, 23.363], [8.093, 3.114, 20.007], [1.074, 7.085, 23.737], [9.827, 8.38, 23.365], [4.906, 9.546, 17.81], [2.824, 1.88, 21.778], [7.226, 1.199, 17.016], [4.573, 0.465, 22.263], [4.571, 5.714, 22.256], [0.104, 2.304, 16.735], [6.327, 7.126, 21.774], [4.167, 5.568, 20.028], [8.07, 1.833, 23.734], [3.419, 2.458, 16.816], [1.009, 6.73, 15.901], [2.656, 1.166, 19.526], [8.075, 7.082, 23.73], [1.073, 5.719, 22.26], [8.118, 10.155, 18.255], [1.07, 4.279, 23.79], [8.367, 5.866, 20.052], [1.792, 1.462, 17.498], [3.102, 8.519, 16.443], [4.572, 4.274, 23.784], [2.358, 4.462, 19.351], [1.241, 6.029, 20.133], [9.83, 1.882, 21.78], [2.824, 8.378, 23.363], [9.829, 5.83, 17.876], [1.168, 2.96, 19.851], [9.354, 1.118, 15.406], [8.153, 0.664, 20.085], [8.072, 4.275, 23.786], [9.012, 8.56, 18.905], [9.826, 9.852, 21.976], [9.571, 3.286, 18.058], [6.148, 3.885, 18.656], [6.323, 4.599, 21.971], [3.062, 7.474, 19.51], [9.767, 0.821, 18.024], [4.575, 7.08, 23.73], [2.822, 7.129, 21.776], [9.834, 7.131, 21.777], [1.213, 8.0, 18.485], [8.072, 5.714, 22.259], [4.842, 10.012, 12.498], [2.82, 4.602, 21.975], [8.073, 0.464, 22.263], [4.576, 9.522, 23.788], [8.072, 9.524, 23.789], [1.076, 9.528, 23.793], [4.996, 5.507, 17.988], [2.972, 5.988, 17.998], [1.442, 1.91, 12.854], [4.866, 7.561, 18.556], [4.371, 0.848, 17.17], [7.108, 4.026, 13.453], [0.451, 5.222, 16.606], [4.157, 8.018, 15.1], [4.637, 4.17, 16.297], [0.469, 9.533, 16.04], [0.403, 3.808, 11.342], [1.369, 8.207, 16.757], [3.646, 3.033, 18.778], [0.19, 2.032, 11.583], [8.145, 7.396, 15.277], [6.864, 8.783, 17.062], [7.55, 1.6, 15.381], [6.731, 0.749, 14.094], [7.609, 3.275, 15.038], [3.356, 5.339, 14.445], [3.382, 7.805, 13.59], [7.011, 6.052, 17.4], [2.65, 6.243, 13.169], [1.608, 3.686, 12.716], [6.212, 10.434, 18.949]]}, "run_times": ["melt and quench of 2 cells with the learned potential PET-MAD, 64 runs (168 atoms): 2,081 to 5,471 s each on 4 vCPUs (AMD EPYC, Intel Xeon).", "r²SCAN relaxation, 127 runs (168 atoms): 105 to 749 s each on 16 vCPUs (AMD EPYC, Intel Xeon).", "HSE06 single point, 4 runs (168 atoms): 431 to 1,491 s each on 16 vCPUs (AMD EPYC, Intel Xeon)."]}